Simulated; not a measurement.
{"formula": "SrLa2Se4", "space_group": "I-42d", "property": "phonon spectrum", "method": {"name": "harmonic phonons by finite displacements in r²SCAN+rVV10", "program": "The DFT code for the forces and phonopy 4.13 for the interpolation, with our own scripts for the force constants and sums", "known_error": "In our tests of r²SCAN on insulators without moments, the highest optical frequency at Γ, without any longitudinal shift, was typically 1.3% from the measured one (91 crystals) and the entropy at 298 K 1.2% (62), with nine in ten within about 6 and 4%, but one soft polar mode was 30% too low."}, "notes": ["The force constants are from frozen waves at 4 distinct wavevectors, on a superlattice that is at least 15 Å across.", "The LO–TO splitting is from Born charges and ε∞ found by perturbation theory with r²SCAN.", "The optical frequencies at Γ are without the shift of the longitudinal modes.", "The sums over the modes are given whether or not the crystal survives to each temperature, and leave out anharmonicity and thermal expansion.", "An instability between the calculated wavevectors could be missed, as could a weak one to a uniform strain.", "The Debye temperature is that of a Debye spectrum with the same mean frequency, and can lie far from the usual one, which rests on the sound waves.", "The dispersion's lines are in the reciprocal axes of the conventional cell, and run from Γ up to the wave that doubles the primitive cell. A point with * is interpolated, which is least sure for the lowest branches, and can make a real mode imaginary. At ζ = 0 the longitudinal modes have their shift for that direction.", "Wavevectors q are in the reciprocal axes of the conventional cell.", "The remaining notes are on the crystal's structure and ground state.", "The gap in r²SCAN+rVV10 is typically 20 to 30% too narrow, by our tests."], "caution": "The crystal's structure or ground state is in some doubt; see the notes after the results.", "structure": {"cell": {"a": 9.128, "c": 9.099}, "sites": [["Sr", "4a", 0, 0, 0], ["La", "8d", 0.3712, 0.25, 0.125], ["Se", "16e", 0.0751, 0.1743, 0.3056]], "relaxed_in": "r²SCAN+rVV10", "starting_structure": "a calculated one from the Materials Project"}, "values": {"has_imaginary_modes": false, "highest_frequency_cm-1": 210, "optical_frequencies_at_gamma_cm-1": [76, 78, 78, 81, 82, 85, 86, 86, 101, 102, 102, 108, 108, 108, 108, 113, 122, 124, 124, 125, 135, 135, 140, 144, 144, 145, 148, 152, 152, 153, 153, 156, 156, 158, 162, 165, 172, 172, 175], "highest_longitudinal_frequency_at_gamma_cm-1": 210, "frequencies_at_zone_boundary_cm-1": {"q = (1/2, 0, 1/2)": [50, 53, 62, 64, 77, 81, 82, 84, 85, 89, 93, 95, 100, 100, 105, 107, 110, 113, 116, 118, 122, 122, 124, 129, 129, 130, 135, 138, 145, 147, 151, 154, 160, 161, 162, 163, 165, 167, 171, 173, 190, 192], "q = (1/2, 1/2, 0)": [53, 53, 63, 63, 77, 77, 83, 83, 87, 87, 92, 92, 101, 101, 106, 106, 110, 110, 117, 117, 123, 123, 126, 126, 131, 131, 140, 140, 147, 147, 155, 155, 159, 159, 162, 162, 165, 165, 171, 171, 190, 190], "q = (0, 0, 1)": [61, 61, 66, 66, 67, 67, 72, 72, 76, 76, 88, 88, 116, 116, 116, 116, 118, 118, 123, 123, 125, 125, 133, 133, 136, 136, 140, 140, 144, 144, 147, 147, 149, 149, 152, 152, 168, 168, 177, 177, 178, 178]}, "dispersion_cm-1": {"(ζ, 0, 0)": {"ζ = 0": [0, 0, 0, 76, 78, 78, 81, 82, 85, 86, 87, 101, 102, 105, 108, 108, 108, 108, 113, 122, 124, 125, 130, 135, 140, 143, 144, 145, 148, 149, 152, 152, 153, 155, 156, 158, 162, 165, 172, 172, 175, 204], "ζ = 1/2*": [37, 39, 68, 71, 73, 74, 78, 82, 83, 89, 89, 93, 96, 104, 107, 107, 109, 118, 118, 121, 123, 124, 128, 135, 137, 139, 139, 142, 146, 147, 148, 151, 154, 156, 160, 161, 164, 168, 172, 172, 177, 196], "ζ = 1": [61, 61, 66, 66, 67, 67, 72, 72, 76, 76, 88, 88, 116, 116, 116, 116, 118, 118, 123, 123, 125, 125, 133, 133, 136, 136, 140, 140, 144, 144, 147, 147, 149, 149, 152, 152, 168, 168, 177, 177, 178, 178]}, "(ζ, ζ, 0)": {"ζ = 0": [0, 0, 0, 76, 78, 78, 81, 82, 85, 86, 87, 101, 102, 105, 108, 108, 108, 108, 113, 122, 124, 125, 130, 135, 140, 143, 144, 145, 148, 149, 152, 152, 153, 155, 156, 158, 162, 165, 172, 172, 175, 204], "ζ = 1/4*": [28, 34, 52, 72, 73, 79, 80, 81, 85, 89, 90, 97, 99, 103, 103, 105, 106, 115, 116, 119, 123, 127, 132, 132, 133, 137, 143, 144, 145, 148, 149, 151, 153, 157, 161, 163, 166, 167, 170, 172, 179, 200], "ζ = 1/2": [53, 53, 63, 63, 77, 77, 83, 83, 87, 87, 92, 92, 101, 101, 106, 106, 110, 110, 117, 117, 123, 123, 126, 126, 131, 131, 140, 140, 147, 147, 155, 155, 159, 159, 162, 162, 165, 165, 171, 171, 190, 190]}, "(0, 0, ζ)": {"ζ = 0": [0, 0, 0, 76, 78, 78, 81, 82, 85, 86, 86, 102, 102, 104, 108, 108, 108, 108, 113, 122, 124, 124, 135, 135, 136, 141, 144, 144, 145, 148, 152, 153, 153, 156, 156, 158, 162, 165, 172, 172, 175, 210], "ζ = 1/2*": [40, 40, 64, 72, 72, 78, 79, 81, 86, 86, 87, 95, 95, 101, 107, 107, 109, 118, 123, 123, 124, 128, 128, 129, 129, 132, 142, 145, 145, 148, 150, 150, 153, 157, 158, 158, 164, 165, 175, 175, 177, 200], "ζ = 1": [61, 61, 66, 66, 67, 67, 72, 72, 76, 76, 88, 88, 116, 116, 116, 116, 118, 118, 123, 123, 125, 125, 133, 133, 136, 136, 140, 140, 144, 144, 147, 147, 149, 149, 152, 152, 168, 168, 177, 177, 178, 178]}}, "density_of_states": {"bin_width_cm-1": 20, "percent_of_modes": [0, 1, 4, 11, 14, 16, 20, 16, 14, 4, 0]}, "mean_frequency_cm-1": 122, "mean_frequency_by_element_cm-1": {"Sr": 118, "La": 105, "Se": 131}, "debye_temperature_of_the_mean_frequency_K": 233, "widest_gap_cm-1": 0, "zero_point_energy_meV_per_atom": 22.6, "vibrational_free_energy_meV_per_atom": {"50 K": 22, "100 K": 16, "200 K": -8, "298 K": -44, "600 K": -200, "1000 K": -465}, "vibrational_entropy_J_per_K_mol_atoms": {"50 K": 5.1, "100 K": 15.6, "200 K": 30.6, "298 K": 40.1, "600 K": 57.2, "1000 K": 69.9}, "isochoric_heat_capacity_J_per_K_mol_atoms": {"50 K": 10.5, "100 K": 19.2, "200 K": 23.3, "298 K": 24.2, "600 K": 24.8, "1000 K": 24.9}, "isochoric_specific_heat_at_298_K_J_per_g_K": 0.248, "mean_on_site_force_constant_N_per_m": {"Sr": 78, "La": 102, "Se": 85}, "rms_displacement_along_one_axis_at_298_K_Å": {"Sr": 0.096, "La": 0.088, "Se": 0.092}, "rms_displacement_along_one_axis_at_0_K_Å": {"Sr": 0.043, "La": 0.037, "Se": 0.043}, "rms_displacement_by_axis_at_298_K_Å": {"Sr": {"c": 0.103, "perpendicular to c": 0.092}, "La": {"c": 0.085, "perpendicular to c": 0.09}, "Se": {"c": 0.091, "perpendicular to c": 0.092}}}, "ground_state": {"method": "r²SCAN+rVV10", "program": "dft", "energy_above_hull_meV_per_atom": 0, "magnetic_order": "none"}, "notes_on_the_results": {"notes": ["The zone's boundary is listed only where a wave doubles the cell. The softest mode there has 54% of its kinetic energy on La and 41% on Se, and moves the atoms mostly perpendicular to c. La moves furthest.", "The spectrum has no gap wider than 6 cm⁻¹.", "The remaining notes are on the crystal's structure and ground state.", "Learned potentials relaxed some other structures of this formula and put them higher, and DFT didn't calculate them, so one may still be lower."]}, "run_times": {"this_property": ["r²SCAN+rVV10 single point (14 atoms, 4×4×4 k-mesh): 35 s on 4 vCPUs (AMD EPYC).", "r²SCAN+rVV10 single point, 50 runs: from 18 s (14 atoms, 4×4×4 k-mesh) to 45 s (28 atoms, 32 k-points) on 16 vCPUs (AMD EPYC), summing to 27 min.", "r²SCAN DFPT permittivity and Born charges with their ground state (14 atoms, 45 k-points, further k-points of its own for the field's response): 33 s on 16 vCPUs (Intel Xeon).", "phonopy, phonon spectrum and thermal properties from given force constants (14 atoms): 2 s on 4 vCPUs (AMD EPYC).", "phonopy, phonon density of states from given force constants (14 atoms): 2 s on 4 vCPUs (AMD EPYC).", "phonopy, phonon dispersion from given force constants (14 atoms): 2 s on 4 vCPUs (AMD EPYC).", "Together these used 7.5 vCPU-hours."]}}